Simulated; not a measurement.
{"formula": "Sr3Ca7Ga4", "space_group": "C2/m", "property": "orbital make-up of the electronic states", "method": {"name": "r²SCAN, with Löwdin's projections of the states", "program": "our DFT code", "known_error": "In our tests on 61 crystals, our DFT code and VASP agreed within 0.05 eV on a centre and 1 point on a share nine times in ten, but another choice of orbitals often changes a share by 10 to 60% of itself, and typically moves a centre by 0.1 eV, or by 0.3 for an early metal's d and 0.7 for a metal's p."}, "notes": ["Our DFT code projects the states on free atoms' orbitals, made orthogonal by Löwdin's method, and our own script averages over energy, so counts and shares are approximate."], "caution": "Some of these results are doubtful; see the notes after them.", "structure": {"cell": {"a": 18.475, "b": 5.265, "c": 12.217, "beta": 127.47}, "sites": [["Sr", "2a", 0, 0, 0], ["Sr", "4i", 0.307, 0, 0.2885], ["Ca", "2c", 0, 0, 0.5], ["Ca", "4i", 0.1698, 0, 0.4097], ["Ca", "4i", 0.3063, 0, 0.9649], ["Ca", "4i", 0.4869, 0, 0.7232], ["Ga", "4i", 0.0983, 0, 0.824], ["Ga", "4i", 0.3197, 0, 0.7248]], "relaxed_in": "r²SCAN", "starting_structure": "a calculated one from the Alexandria database"}, "values": {"filled_shells": null, "shares_at_the_fermi_level_percent": null}, "ground_state": {"method": "r²SCAN", "program": "our DFT code", "energy_above_hull_meV_per_atom": 59, "magnetic_order": "ferrimagnetic"}, "notes_on_the_results": {"notes": ["A run for this analysis departs from the ground state's: a moment differs by 0.46 μB. So one of the two isn't converged, or they are in different states. For that reason its figures, which follow, don't count as the crystal's values. Filled states per atom, of the shells that this analysis covers, with their centre, and in brackets their mean energies around the 10% and the 90% mark: Ga 4s, 1.7 electrons at −5.59 eV (−6.06 to −3.49); Ga 4p, 3.7 electrons at −0.87 eV (−2.05 to −0.16). Energies are from the Fermi level, and states are counted down to −17 eV. A shell may have gaps between its marks, and a little weight in a distant band can pull either one far out.", "A run for this analysis departs from the ground state's: a moment differs by 0.46 μB. So one of the two isn't converged, or they are in different states. For that reason its figures, which follow, don't count as the crystal's values. States at the Fermi level, per eV and per atom of each element: Sr 4d 0.436, Ca 3d 0.348, Ga 4s 0.005 and Ga 4p 0.748. So the states there are 17% Sr 4d, 32% Ca 3d, 39% Ga 4p and 11% in other orbitals. The d shells of Sr and Ca are wide enough to take in part of their neighbours' states, so their shares can be too high. All the states, of both spins, per eV and atom: 0.545 at the Fermi level. Below it they average 1.151 over 0.3 eV and 0.766 over 1.5 eV, and above it 0.503 and 0.649. Averaged over about 0.1 eV, the curve that gives those means has 1.001 at its own Fermi level, so the figures at the Fermi level depend much on how the states are smeared and sampled. Within 1.5 eV of the Fermi level, and averaged over about 0.1 eV, that density is highest (1.36) at −0.30 eV, and stays above half of that from −0.83 to +0.08 eV. It is lowest (0.19) at +0.30 eV.", "The remaining notes are on the crystal's structure and ground state.", "DFT often gives a metal weak moments that the real one lacks, so this one's may not be real."]}, "run_times": {"this_property": ["Our DFT code, r²SCAN single point with density of states, 8 runs (14 atoms, 14×14×14 k-mesh for the density of states, spin-polarised): from 11 min (8×8×8 k-mesh) to 64 min (11×11×11 k-mesh) on 16 vCPUs, summing to 3.9 h.", "Of these, the runs added for the analysis of the shells (methods run: r²SCAN) used 31 vCPU-hours.", "Of these, the runs added for the analysis of the Fermi level (methods run: r²SCAN) used 31 vCPU-hours.", "A calculation may also rest on runs that weren't added for it."]}}